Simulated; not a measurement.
{"formula": "CoF2", "space_group": "Pa-3", "property": "electronic permittivity and Born charges", "method": {"name": "HSE06 perturbation theory, with the ions held, on the structure from r²SCAN+U (U = 2.3 eV on Co), in its magnetic order and averaged over that order's domains", "program": "dft", "known_error": "In our tests of HSE06 on 15 magnetic insulators, beside four in which it gave no value or didn't finish, the electronic permittivity was typically 6% from the measured one, and no crystal's mean error was much over 10%, except in two compounds of Eu, whose values were 20 and 51% too high."}, "notes": ["The indices and the reflectance, at normal incidence, hold well below the gap and above the vibrations, and the polarisability is by Clausius and Mossotti's relation.", "Tensors have x along a and y in the plane of a and b, and a Born tensor is that of the atom at its site's listed position, with a row for each direction of the field.", "The structure's stability wasn't tested in HSE06.", "The remaining notes are on the crystal's structure and ground state.", "In our tests on five chlorides and bromides, the gap in r²SCAN with a U was up to 1.5 eV too narrow. We have tested no fluoride, whose gap may be several eV too narrow.", "r²SCAN+U can choose the wrong magnetic order, or give one to a crystal that really has none."], "caution": "The crystal's structure or ground state is in some doubt; see the notes after the results.", "structure": {"cell": {"a": 5.052}, "sites": [["Co", "4a", 0, 0, 0], ["F", "8c", 0.3342, 0.3342, 0.3342]], "relaxed_in": "r²SCAN+U (U = 2.3 eV on Co)", "starting_structure": "a calculated one from the Materials Cloud three-dimensional crystals database, as copied in the data set Massive Atomic Diversity"}, "values": {"electronic_permittivity": 2.55, "refractive_index": 1.6, "principal_refractive_indices": [1.597, 1.597, 1.597], "birefringence": 0.0, "reflectance_below_the_gap": 0.053, "electronic_polarisability_Å3_per_formula_unit": 2.62, "electronic_permittivity_tensor": [[2.55, 0, 0], [0, 2.55, 0], [0, 0, 2.55]], "born_charges_e": [{"site": "Co", "mean": 2.3, "tensor": [[2.3, -0.1, -0.08], [-0.08, 2.3, -0.1], [-0.1, -0.08, 2.3]]}, {"site": "F", "mean": -1.15, "tensor": [[-1.15, 0.18, 0.23], [0.23, -1.15, 0.18], [0.18, 0.23, -1.15]]}]}, "measured": ["Measured on CoF2 (rutile, P42/mnm): electronic permittivity 2.25 (single crystal, in the basal plane, 300 K, infrared reflectivity).", "Measured on CoF2 (P42/mnm): refractive index 1.524 (at 589 nm, middle principal value)."], "ground_state": {"method": "r²SCAN+U", "program": "dft", "energy_above_hull_meV_per_atom": 25, "magnetic_order": "antiferromagnetic"}, "notes_on_the_results": {"notes": ["The remaining notes are on the crystal's structure and ground state.", "The crystal lies 25 meV per atom above another structure of this formula, a measured one (COD 2103614) in space group P4_2/mnm."]}, "run_times": {"this_property": ["HSE06 single point (12 atoms, 3×3×3 k-mesh, spin-polarised): 84 s on 16 vCPUs (AMD EPYC).", "HSE06 DFPT permittivity and Born charges with their ground state (12 atoms, 3×3×3 k-mesh, spin-polarised): 5.4 min on 16 vCPUs (AMD EPYC).", "Together these used 1.8 vCPU-hours."]}}